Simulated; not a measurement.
{"series": "A free film of a compound in the phase polar orthorhombic (Pca2₁) with (011) faces, 8 layers of cations thick, at its crystal's own lattice, with 1 × (O replaced by 2 Cl) on each face of the cell", "what_changes": "the compound", "about": "These values are gathered from the members' own records, and the series may have further members that aren't given here. A pair of members is compared in the methods that have both. The methods disagree on it if two put it in opposite orders, each by more than any stated margin, and it's otherwise too close to tell if one is within that margin. Signs are counted likewise. A percentage is null where the mean size is within the margin. Agreement between methods doesn't show that they're right.", "quantities": [{"quantity": "the film's energy over the compound's usual crystal, against free HCl and H2O at 0 K, in meV per cation", "methods_and_checks": ["Single points, in VASP unless another code is named, on r²SCAN+rVV10 structures that the learned potential PET-MAD searched, at 0 K with static nuclei. One-shot HSE06 is HSE06's energy and levels on r²SCAN+rVV10's orbitals, without self-consistency. It hasn't been checked against measurements. A search with twice the effort, from another seed, found a lower form, by over 0.02 J/m², in 3 of 34 films with an ending or moved ions that keep their phase. The largest gain was 0.09 J/m², or 8% of their mean surface energy. The records give the forms so found, but a film with no such start may have missed as much."], "members": [{"member": "HfO2", "note": "A film that we count as having left this phase is 0.04 J/m² lower in r²SCAN+rVV10. Its faces have over 11 μC/cm² of uncancelled charge. The bare film that its change counts from is only metastable, 0.36 J/m² over one that has left the phase, in r²SCAN+rVV10.", "r²SCAN+rVV10": 350.8, "r²SCAN": 316.7, "PBEsol": 291.9, "LDA": 314.8, "one-shot HSE06": 287.7}, {"member": "ZrO2", "note": "It has left its phase, as it was cut. The bare film that its change counts from is only metastable, 0.37 J/m² over one that has left the phase, in r²SCAN+rVV10.", "r²SCAN+rVV10": 256.8, "r²SCAN": 229.2, "PBEsol": 217.6, "LDA": 235.7, "one-shot HSE06": 222.3}, {"member": "Hf0.5Zr0.5O2", "note": "A film that we count as having left this phase is 0.08 J/m² lower in r²SCAN+rVV10. Its faces have over 11 μC/cm² of uncancelled charge. The bare film that its change counts from is only metastable, 0.35 J/m² over one that has left the phase, in r²SCAN+rVV10.", "r²SCAN+rVV10": 313.8, "r²SCAN": 281.2, "PBEsol": 263.5, "LDA": 286.0, "one-shot HSE06": 259.8}], "agreement": {"margin": 3.0, "all methods": {"on_each_member's_sign": {"agree": 3, "disagree": 0}, "on_each_pair's_order": {"agree": 3, "disagree": 0}}, "r²SCAN against r²SCAN+rVV10": {"on_each_member's_sign": {"agree": 3, "disagree": 0}, "on_each_pair's_order": {"agree": 3, "disagree": 0}, "mean_difference": -31.4, "mean_absolute_difference_as_percent_of_the_mean_size": 10.2, "mean_absolute_difference_in_changes_between_members_as_percent_of_their_mean_size": 6.9}, "PBEsol against r²SCAN+rVV10": {"on_each_member's_sign": {"agree": 3, "disagree": 0}, "on_each_pair's_order": {"agree": 3, "disagree": 0}, "mean_difference": -49.5, "mean_absolute_difference_as_percent_of_the_mean_size": 16.1, "mean_absolute_difference_in_changes_between_members_as_percent_of_their_mean_size": 21.0}, "LDA against r²SCAN+rVV10": {"on_each_member's_sign": {"agree": 3, "disagree": 0}, "on_each_pair's_order": {"agree": 3, "disagree": 0}, "mean_difference": -28.3, "mean_absolute_difference_as_percent_of_the_mean_size": 9.2, "mean_absolute_difference_in_changes_between_members_as_percent_of_their_mean_size": 15.9}, "one-shot HSE06 against r²SCAN+rVV10": {"on_each_member's_sign": {"agree": 3, "disagree": 0}, "on_each_pair's_order": {"agree": 3, "disagree": 0}, "mean_difference": -50.5, "mean_absolute_difference_as_percent_of_the_mean_size": 16.5, "mean_absolute_difference_in_changes_between_members_as_percent_of_their_mean_size": 30.4}}}, {"quantity": "the film's gap, in eV", "methods_and_checks": ["Single points, in VASP unless another code is named, on r²SCAN+rVV10 structures that the learned potential PET-MAD searched, at 0 K with static nuclei. One-shot HSE06 is HSE06's energy and levels on r²SCAN+rVV10's orbitals, without self-consistency. The crystals' ionisation energies in HSE06, one-shot or self-consistent, against 9 from photoemission on oxides and GaN: 7% off on average (our mark is 10%), and 3 are too large in size; the changes between them are 71% off (mark 50%), and 24 of 27 go the right way. This missed our marks. A search with twice the effort, from another seed, found a lower form, by over 0.02 J/m², in 3 of 34 films with an ending or moved ions that keep their phase. The largest gain was 0.09 J/m², or 8% of their mean surface energy. The records give the forms so found, but a film with no such start may have missed as much. One-shot gaps are wider than self-consistent ones by 10% in TiO2, 32% in CeO2, and within 5% of them in our other compounds that had both."], "members": [{"member": "HfO2", "note": "A film that we count as having left this phase is 0.04 J/m² lower in r²SCAN+rVV10. Its faces have over 11 μC/cm² of uncancelled charge. The bare film that its change counts from is only metastable, 0.36 J/m² over one that has left the phase, in r²SCAN+rVV10.", "r²SCAN+rVV10": 3.18, "one-shot HSE06": 4.34}, {"member": "ZrO2", "note": "It has left its phase, as it was cut. The bare film that its change counts from is only metastable, 0.37 J/m² over one that has left the phase, in r²SCAN+rVV10.", "r²SCAN+rVV10": 3.99, "one-shot HSE06": 5.14}, {"member": "Hf0.5Zr0.5O2", "note": "A film that we count as having left this phase is 0.08 J/m² lower in r²SCAN+rVV10. Its faces have over 11 μC/cm² of uncancelled charge. The bare film that its change counts from is only metastable, 0.35 J/m² over one that has left the phase, in r²SCAN+rVV10.", "r²SCAN+rVV10": 3.06, "one-shot HSE06": 4.2}], "agreement": {"margin": 0.05, "one-shot HSE06 against r²SCAN+rVV10": {"on_each_member's_sign": {"agree": 3, "disagree": 0}, "on_each_pair's_order": {"agree": 3, "disagree": 0}, "mean_difference": 1.15, "mean_absolute_difference_as_percent_of_the_mean_size": 33.7, "mean_absolute_difference_in_changes_between_members_as_percent_of_their_mean_size": 2.2}}}, {"quantity": "the energy of the change from the bare film, against free HCl and H2O at 0 K, in eV for each (O replaced by 2 Cl)", "methods_and_checks": ["Single points, in VASP unless another code is named, on r²SCAN+rVV10 structures that the learned potential PET-MAD searched, at 0 K with static nuclei. One-shot HSE06 is HSE06's energy and levels on r²SCAN+rVV10's orbitals, without self-consistency. It hasn't been checked against measurements. A search with twice the effort, from another seed, found a lower form, by over 0.02 J/m², in 3 of 34 films with an ending or moved ions that keep their phase. The largest gain was 0.09 J/m², or 8% of their mean surface energy. The records give the forms so found, but a film with no such start may have missed as much."], "members": [{"member": "HfO2", "note": "A film that we count as having left this phase is 0.04 J/m² lower in r²SCAN+rVV10. Its faces have over 11 μC/cm² of uncancelled charge. The bare film that its change counts from is only metastable, 0.36 J/m² over one that has left the phase, in r²SCAN+rVV10.", "r²SCAN+rVV10": -2.549, "r²SCAN": -2.336, "PBEsol": -2.209, "LDA": -2.459, "one-shot HSE06": -2.285}, {"member": "ZrO2", "note": "It has left its phase, as it was cut. The bare film that its change counts from is only metastable, 0.37 J/m² over one that has left the phase, in r²SCAN+rVV10.", "r²SCAN+rVV10": -2.798, "r²SCAN": -2.557, "PBEsol": -2.392, "LDA": -2.69, "one-shot HSE06": -2.422}, {"member": "Hf0.5Zr0.5O2", "note": "A film that we count as having left this phase is 0.08 J/m² lower in r²SCAN+rVV10. Its faces have over 11 μC/cm² of uncancelled charge. The bare film that its change counts from is only metastable, 0.35 J/m² over one that has left the phase, in r²SCAN+rVV10.", "r²SCAN+rVV10": -2.559, "r²SCAN": -2.346, "PBEsol": -2.198, "LDA": -2.452, "one-shot HSE06": -2.277}], "agreement": {"margin": 0.03, "all methods": {"on_each_member's_sign": {"agree": 3, "disagree": 0}, "on_each_pair's_order": {"agree": 2, "disagree": 0, "too_close_to_tell": 1}}, "r²SCAN against r²SCAN+rVV10": {"on_each_member's_sign": {"agree": 3, "disagree": 0}, "on_each_pair's_order": {"agree": 2, "disagree": 0, "too_close_to_tell": 1}, "mean_difference": 0.222, "mean_absolute_difference_as_percent_of_the_mean_size": 8.4, "mean_absolute_difference_in_changes_between_members_as_percent_of_their_mean_size": 11.2}, "PBEsol against r²SCAN+rVV10": {"on_each_member's_sign": {"agree": 3, "disagree": 0}, "on_each_pair's_order": {"agree": 2, "disagree": 0, "too_close_to_tell": 1}, "mean_difference": 0.369, "mean_absolute_difference_as_percent_of_the_mean_size": 14.0, "mean_absolute_difference_in_changes_between_members_as_percent_of_their_mean_size": 26.5}, "LDA against r²SCAN+rVV10": {"on_each_member's_sign": {"agree": 3, "disagree": 0}, "on_each_pair's_order": {"agree": 2, "disagree": 0, "too_close_to_tell": 1}, "mean_difference": 0.102, "mean_absolute_difference_as_percent_of_the_mean_size": 3.9, "mean_absolute_difference_in_changes_between_members_as_percent_of_their_mean_size": 7.2}, "one-shot HSE06 against r²SCAN+rVV10": {"on_each_member's_sign": {"agree": 3, "disagree": 0}, "on_each_pair's_order": {"agree": 2, "disagree": 0, "too_close_to_tell": 1}, "mean_difference": 0.307, "mean_absolute_difference_as_percent_of_the_mean_size": 11.7, "mean_absolute_difference_in_changes_between_members_as_percent_of_their_mean_size": 45.0}}}, {"quantity": "the vacuum's level beside the polarisation's negative face, over that beside its positive one, in eV", "methods_and_checks": ["Single points, in VASP unless another code is named, on r²SCAN+rVV10 structures that the learned potential PET-MAD searched, at 0 K with static nuclei. One-shot HSE06 is HSE06's energy and levels on r²SCAN+rVV10's orbitals, without self-consistency. It hasn't been checked against measurements. A search with twice the effort, from another seed, found a lower form, by over 0.02 J/m², in 3 of 34 films with an ending or moved ions that keep their phase. The largest gain was 0.09 J/m², or 8% of their mean surface energy. The records give the forms so found, but a film with no such start may have missed as much."], "members": [{"member": "HfO2", "note": "A film that we count as having left this phase is 0.04 J/m² lower in r²SCAN+rVV10. Its faces have over 11 μC/cm² of uncancelled charge. The bare film that its change counts from is only metastable, 0.36 J/m² over one that has left the phase, in r²SCAN+rVV10.", "r²SCAN+rVV10": 1.38, "r²SCAN": 1.39, "PBEsol": 1.24, "LDA": 1.23}, {"member": "ZrO2", "note": "It has left its phase, as it was cut. The bare film that its change counts from is only metastable, 0.37 J/m² over one that has left the phase, in r²SCAN+rVV10.", "r²SCAN+rVV10": 0.0, "r²SCAN": 0.0, "PBEsol": 0.0, "LDA": 0.0}, {"member": "Hf0.5Zr0.5O2", "note": "A film that we count as having left this phase is 0.08 J/m² lower in r²SCAN+rVV10. Its faces have over 11 μC/cm² of uncancelled charge. The bare film that its change counts from is only metastable, 0.35 J/m² over one that has left the phase, in r²SCAN+rVV10.", "r²SCAN+rVV10": 1.12, "r²SCAN": 1.12, "PBEsol": 0.99, "LDA": 0.99}], "agreement": {"margin": 0.05, "all methods": {"on_each_member's_sign": {"agree": 2, "disagree": 0, "too_close_to_tell": 1}, "on_each_pair's_order": {"agree": 3, "disagree": 0}}, "r²SCAN against r²SCAN+rVV10": {"on_each_member's_sign": {"agree": 2, "disagree": 0, "too_close_to_tell": 1}, "on_each_pair's_order": {"agree": 3, "disagree": 0}, "mean_difference": 0.00333, "mean_absolute_difference_as_percent_of_the_mean_size": 0.4, "mean_absolute_difference_in_changes_between_members_as_percent_of_their_mean_size": 0.7}, "PBEsol against r²SCAN+rVV10": {"on_each_member's_sign": {"agree": 2, "disagree": 0, "too_close_to_tell": 1}, "on_each_pair's_order": {"agree": 3, "disagree": 0}, "mean_difference": -0.09, "mean_absolute_difference_as_percent_of_the_mean_size": 10.8, "mean_absolute_difference_in_changes_between_members_as_percent_of_their_mean_size": 10.1}, "LDA against r²SCAN+rVV10": {"on_each_member's_sign": {"agree": 2, "disagree": 0, "too_close_to_tell": 1}, "on_each_pair's_order": {"agree": 3, "disagree": 0}, "mean_difference": -0.0933, "mean_absolute_difference_as_percent_of_the_mean_size": 11.2, "mean_absolute_difference_in_changes_between_members_as_percent_of_their_mean_size": 10.9}}}, {"quantity": "the polar shift in the film's middle, as a percentage of the crystal's", "methods_and_checks": ["Single points, in VASP unless another code is named, on r²SCAN+rVV10 structures that the learned potential PET-MAD searched, at 0 K with static nuclei. One-shot HSE06 is HSE06's energy and levels on r²SCAN+rVV10's orbitals, without self-consistency. It hasn't been checked against measurements. A search with twice the effort, from another seed, found a lower form, by over 0.02 J/m², in 3 of 34 films with an ending or moved ions that keep their phase. The largest gain was 0.09 J/m², or 8% of their mean surface energy. The records give the forms so found, but a film with no such start may have missed as much."], "members": [{"member": "HfO2", "note": "A film that we count as having left this phase is 0.04 J/m² lower in r²SCAN+rVV10. Its faces have over 11 μC/cm² of uncancelled charge. The bare film that its change counts from is only metastable, 0.36 J/m² over one that has left the phase, in r²SCAN+rVV10.", "r²SCAN+rVV10": 57.0}, {"member": "ZrO2", "note": "It has left its phase, as it was cut. The bare film that its change counts from is only metastable, 0.37 J/m² over one that has left the phase, in r²SCAN+rVV10."}, {"member": "Hf0.5Zr0.5O2", "note": "A film that we count as having left this phase is 0.08 J/m² lower in r²SCAN+rVV10. Its faces have over 11 μC/cm² of uncancelled charge. The bare film that its change counts from is only metastable, 0.35 J/m² over one that has left the phase, in r²SCAN+rVV10.", "r²SCAN+rVV10": 51.0}]}]}